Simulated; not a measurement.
{"formula": "Na2IrAgH6", "space_group": "P-3m1", "property": "spin–orbit splittings at the band edges", "method": {"name": "r²SCAN with spin–orbit coupling", "program": "dft", "known_error": "In our tests on 11 semiconductors with no atom heavier than tellurium, r²SCAN's split-off energies were typically 5% under the measured ones (in Carrier and Wei, arXiv:cond-mat/0403409), while its gaps are usually too narrow, and its spin splittings have had only one test against measurement (Sakano et al., arXiv:1205.3005)."}, "notes": ["The bands, and so the gap, were made self-consistent with spin–orbit coupling, with no atom moved.", "The crystal has an inversion, which with time reversal keeps every level twofold, so no band's spins are split.", "The remaining notes are on the crystal's structure and ground state.", "The gap in r²SCAN is typically 20 to 30% too narrow, by our tests.", "With spin–orbit coupling a gap in r²SCAN is usually too narrow, so it needn't be nearer the real one than the gap without."], "values": {"r²SCAN_gap_without_the_coupling_eV": 2.55, "r²SCAN_gap_with_the_coupling_eV": 2.38, "valence_top_at": "A", "conduction_bottom_at": "L", "valence_spin_splitting_meV": 0, "valence_spin_splitting_coefficient_α_eV_Å": 0, "conduction_spin_splitting_meV": 0, "conduction_spin_splitting_coefficient_α_eV_Å": 0}, "structure": {"cell": {"a": 5.18, "c": 5.387}, "sites": [["Na", "2d", "1/3", "2/3", 0.155], ["Ir", "1a", 0, 0, 0], ["Ag", "1b", 0, 0, 0.5], ["H", "6i", 0.154, 0.846, 0.8245]], "relaxed_in": "r²SCAN", "starting_structure": "a calculated one from the Alexandria database"}, "ground_state": {"method": "r²SCAN", "program": "dft", "energy_above_hull_meV_per_atom": 47, "magnetic_order": "none"}, "notes_on_the_results": {"notes": ["Without the coupling, neither edge is a threefold level that lies clear of the other bands, so no split-off energy is given."]}, "run_times": {"this_property": ["r²SCAN+SOC single point with band energies (10 atoms, 5×5×5 k-mesh, with a search for the band edges over many further k-points): 6 s on 16 vCPUs (Intel Xeon)."]}}